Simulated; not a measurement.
{"formula": "CaAlSiO4F", "space_group": "C2/c", "property": "point defect", "of": {"defect": "Ce on Ca's site"}, "method": {"name": "r²SCAN supercell at one k-point, searched from several starting structures in PBEsol, corrected for its size, and set against HSE06's band edges", "program": "VASP 6.6.1, with our DFT code for the band edges and the permittivity, and pydefect 0.10.1 for the correction", "known_error": "Levels of a 4f shell weren't checked against measurement, but in r²SCAN Eu's lay 1.1 and 2.9 eV nearer the valence band, in two crystals, than an empirical model of spectra puts them; formation energies were 0.5 eV off for Schottky and Frenkel pairs, nearly all in halides, and a like calculation of neutral oxygen vacancies was 0.8 eV off."}, "notes": ["Charges from +2 to −4 were calculated, in a supercell of 80 atoms whose images lie 9.8 Å apart. There, at one mean-value k-point, away from Γ, VASP relaxed 28 defect structures with PBEsol, and then, with r²SCAN, the best at each charge that the defect held. A relaxation stops, often at its first step in the second functional, once it is predicted to gain under 4 meV more in the first or 8 meV in the second, and that gain is counted. One that runs out of steps may have up to 50 meV left. The size correction (after Kumagai and Oba) uses a static permittivity of 7.2 to 12.4 by axis.", "The remaining notes are on the crystal's structure and ground state.", "The gap in r²SCAN is typically 20 to 30% too narrow, by our tests."], "caution": "Some of these results are doubtful; see the notes after them.", "structure": {"cell": {"a": 6.445, "b": 8.503, "c": 6.923, "beta": 114.81}, "sites": [["Ca", "4e", 0, 0.3356, 0.25], ["Al", "4a", 0, 0, 0], ["Si", "4e", 0, 0.6855, 0.25], ["O", "8f", 0.0981, 0.2054, 0.6113], ["O", "8f", 0.196, 0.4345, 0.9075], ["F", "4e", 0, 0.0676, 0.25]], "relaxed_in": "r²SCAN", "starting_structure": "a measured one from the Crystallography Open Database"}, "values": {"host_band_gap_eV": 7.27, "stable_charges": [2, 1, 0, -1, -2, -3], "transition_levels": [{"charges": "+2/+1", "above_valence_band_eV": 1.93, "below_conduction_band_eV": 5.34}, {"charges": "+1/0", "above_valence_band_eV": 6.56, "below_conduction_band_eV": 0.71}, {"charges": "0/-1", "above_valence_band_eV": 6.98, "below_conduction_band_eV": 0.29}, {"charges": "-1/-2", "above_valence_band_eV": 7.17, "below_conduction_band_eV": 0.09}, {"charges": "-2/-3", "above_valence_band_eV": 7.18, "below_conduction_band_eV": 0.08}], "formation_energy_with_fermi_level_at_valence_band_top_eV": {"+2": -5.71, "+1": -3.78, "0": 2.78, "-1": 9.76, "-2": 16.93, "-3": 24.12}, "formation_energy_with_fermi_level_in_mid_gap_eV": -0.15, "growth_for_these_energies": {"favours_the_defect": "most", "chemical_potentials_from_elements_at_0_K_eV": {"Ce": -2.99, "Ca": -2.91}, "in_equilibrium_with": ["elemental Si", "solid CaF₂ from the Materials Project", "solid Al₂SiO₅ from the Materials Project", "solid Al₂O₃ from the Materials Project", "solid Ce₂Si₂O₇"]}, "unpaired_electrons": {"+2": 0, "+1": 1, "0": 2, "-1": 1, "-2": 2, "-3": 1}, "capture_of_a_carrier": {"charge_before": 2, "captures": "electron", "zero_phonon_line_eV": 5.34, "relaxation_energy_eV": 1.05, "mean_phonon_energy_meV": 82, "huang_rhys_factor": 12.8, "classical_barrier_to_nonradiative_capture_eV": 4.37, "emission_peak_if_radiative_eV": 4.29, "emission_width_at_300_K_eV": 0.72}}, "ground_state": {"method": "r²SCAN", "program": "our DFT code", "energy_above_hull_meV_per_atom": 0, "magnetic_order": "none"}, "notes_on_the_results": {"notes": ["Aligned by the mean electrostatic potential, HSE06's valence-band top lies 0.85 eV below r²SCAN's, and its conduction-band bottom 0.23 eV above r²SCAN's, whose gap is 6.18 eV with the supercell's settings. Unless it is said below, a deep level stays put while those edges move, so its depth changes by that edge's shift.", "At a charge of +2, it has 6 O at 2.24 to 2.48 Å and 1 F at 2.35 Å, where Ca had 1 F at 2.28 Å and 6 O at 2.33 to 2.56 Å. At a charge of +1, with one unpaired electron and 98% of the atoms' spin on one Ce, it has 6 O at 2.33 to 2.59 Å and 1 F at 2.37 Å, where Ca had 1 F at 2.28 Å and 6 O at 2.33 to 2.56 Å. At a charge of 0, with two unpaired electrons and 90% of the atoms' spin on one Ce, it has 1 F at 2.41 Å and 6 O at 2.44 to 2.64 Å, where Ca had 1 F at 2.28 Å and 6 O at 2.33 to 2.56 Å. At a charge of −1, with one unpaired electron and 96% of the atoms' spin on one Ce, it has 6 O at 2.38 to 2.83 Å and 1 F at 2.40 Å, where Ca had 1 F at 2.28 Å and 6 O at 2.33 to 2.56 Å, and lies 0.3 Å off the site, and one O atom has moved 0.9 Å away from the defect's site. At a charge of −2, with two unpaired electrons and 86% of the atoms' spin on one Ce, it has 6 O at 2.44 to 2.89 Å, 1 F at 2.44 Å and 1 Si at 2.83 Å, where Ca had 1 F at 2.28 Å and 6 O at 2.33 to 2.56 Å, and lies 0.3 Å off the site, and one O atom has moved 1.0 Å away from the defect's site.", "At a charge of +2 the defect can capture an electron from the conduction-band bottom, which frees 5.34 eV. The atoms then move, by 1.4 amu^½ Å in mass-weighted distance, and give 1.05 eV to phonons, so the emission peaks at 4.29 eV. Of that relaxation, 0.50 eV is the correction for the cell's size, mostly for the ions' polarisation beyond it. The motion and its forces are only those within the cell. By the forces that set off that motion, the phonons' mean energy is 82 meV, and so the Huang–Rhys factor is 13. That makes the band 0.69 eV wide at half its height in the cold, and 0.72 eV at 300 K. The two states' parabolas cross 4.4 eV up, which is the classical barrier to capture without light. Any error in HSE06's gap passes into these energies. Stiff modes rule the phonons' mean energy, so the Huang–Rhys factor is a lower bound. This isn't the light of a transition within Ce's own d or f shells, which wasn't calculated. In our tests in GaN, this method's emission peaks were 0.15 to 0.9 eV too low.", "Where Ce has a partly filled d or f shell, its levels are less sure, since r²SCAN misplaces such a shell. Spin–orbit coupling is left out, though it is strong in the f shell of Ce. That near the conduction-band bottom, and at so high a charge, (−1/−2) and (−2/−3) may not lie in the gap at all, given the error of the correction for the cell's size.", "With the Fermi level at the valence-band top, the formation energy is 33.03 eV at a charge of −4. By these runs that charge is never stable, and in a larger cell the defect may not keep it.", "F₂ and O₂ are taken as no richer than at 1000 K and 1 bar, and all else is at 0 K. With the Fermi level less than 3.78 eV above the valence-band top its energy is below zero, so it would form until it had pushed the Fermi level back.", "The level (−1/−2) lies inside r²SCAN's own conduction band, and would leave the gap if it moved with that edge to HSE06's. The level (−2/−3) lies inside r²SCAN's own conduction band, and would leave the gap if it moved with that edge to HSE06's. The charges −1 and −2 are stable by 0.10 eV at most, which is within this method's error, so they may not all be stable. Its structure at a charge of −3 isn't described here, and may differ by bonds that are broken or made. Each charge's spin was chosen in PBEsol, at a k-point that splits degenerate levels, so a higher one may be the true one. Only the nearest neighbours are listed, so longer bonds may be left out. HSE06 often makes so wide a gap too narrow, by a few tenths of an eV or, in the widest, by over 2 eV, so levels may lie further from one edge or both than is given, and one just inside the true gap may be missed. The edges' error also passes into the formation energies of charged states, and of those with a shallow or localised carrier."]}, "run_times": {"this_property": ["Our DFT code, r²SCAN single point (16 atoms, 63 k-points): 8 s on 4 vCPUs (AMD EPYC).", "Our DFT code, HSE06 single point (16 atoms, 30 k-points): 19 s on 16 vCPUs (AMD EPYC).", "Our DFT code, r²SCAN single point with band energies (16 atoms, 135 k-points, bands at 4 k-points): 17 s on 4 vCPUs (AMD EPYC).", "Our DFT code, r²SCAN DFPT Γ-point phonons, permittivity and Born charges with their ground state (16 atoms, 63 k-points, further k-points of its own for the field's response): 32 s on 16 vCPUs (AMD EPYC).", "pydefect, finite-size charge corrections, 29 runs: 2 to 4 s each on 4 vCPUs, summing to 68 s.", "Its runs, timed or not, include those on the perfect crystal, and any on an element, but not those behind its hull of competing phases."]}}